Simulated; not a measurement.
{"formula": "Ag2InGaSe4", "space_group": "I-4", "property": "electronic permittivity and Born charges", "method": {"name": "HSE06 perturbation theory, with the ions held, on the structure from r²SCAN+rVV10", "program": "dft", "known_error": "In our tests of HSE06 on 19 crystals without moments, the electronic permittivity was typically 2% from the measured one, and at worst 35% too low."}, "notes": ["Those differ slightly, which adds to the error of any difference between the runs, and can by itself fail a check.", "The structure's stability wasn't tested in HSE06.", "The remaining notes are on the crystal's structure and ground state.", "r²SCAN+rVV10 puts Cu's and Ag's filled d levels too high, so such a compound's gap is typically 0.6 to 1.1 eV too narrow, and can close."], "caution": "Some of these results are doubtful; see the notes after them.", "values": {"electronic_permittivity": null, "refractive_index": null, "principal_refractive_indices": null, "birefringence": null, "reflectance_below_the_gap": null, "electronic_polarisability_Å3_per_formula_unit": null, "electronic_permittivity_tensor": null, "born_charges_e": null}, "structure": {"cell": {"a": 6.048, "c": 11.377}, "sites": [["Ag", "2a", 0, 0, 0], ["Ag", "2c", 0, 0.5, 0.25], ["In", "2b", 0, 0, 0.5], ["Ga", "2d", 0, 0.5, 0.75], ["Se", "8g", 0.2316, 0.2643, 0.6312]], "relaxed_in": "r²SCAN+rVV10", "starting_structure": "a calculated one from the Materials Project"}, "ground_state": {"method": "r²SCAN+rVV10", "program": "dft", "energy_above_hull_meV_per_atom": 1, "magnetic_order": "none"}, "notes_on_the_results": {"notes": ["The numbers that follow are only as calculated, and are too unsure to count as results. The response to a field didn't converge with the k-points of our usual mesh, and no finer one was run.", "Electronic permittivity ε∞, with the ions held: 6.74 in the plane of a and b and 6.62 along c, with a mean of 6.70. Well below the gap and above the vibrations, the mean gives a refractive index of 2.588, and the birefringence is 0.023, with the lower index for a field along c.", "Born charges in e, as means over directions: Ag1 +1.20, Ag2 +1.21 (principal values +0.97, +1.32 and +1.32), In +2.89, Ga +2.68, Se −1.99 (principal values −2.77, −1.78 and −1.43).", "Where the gap without exact exchange is narrow or closed, as it is here, HSE06's electronic permittivity can be far off."]}, "run_times": {"this_property": ["HSE06 single point (8 atoms, 36 k-points): 24 s on 16 vCPUs (AMD EPYC).", "HSE06 DFPT permittivity and Born charges with their ground state (8 atoms, 36 k-points): 18 min on 16 vCPUs (AMD EPYC).", "r²SCAN DFPT permittivity and Born charges with their ground state (8 atoms, 36 k-points): 2.8 min on 4 vCPUs (AMD EPYC).", "r²SCAN DFPT permittivity and Born charges with their ground state (8 atoms, 200 k-points, further k-points of its own for the field's response): 78 s on 16 vCPUs (AMD EPYC).", "Together these used 5.4 vCPU-hours."]}}